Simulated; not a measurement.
{"formula": "C12H19NO6", "space_group": "P2_1", "property": "spin–orbit splittings at the band edges", "method": {"name": "r²SCAN with spin–orbit coupling", "program": "dft", "known_error": "In our tests on 11 semiconductors with no atom heavier than tellurium, r²SCAN's split-off energies were typically 5% under the measured ones (in Carrier and Wei, arXiv:cond-mat/0403409), while its gaps are usually too narrow, and its spin splittings have had only one test against measurement (Sakano et al., arXiv:1205.3005)."}, "notes": ["The bands, and so the gap, were made self-consistent with spin–orbit coupling, with no atom moved.", "Coordinates of k are in the reciprocal axes of the conventional cell.", "The remaining notes are on the crystal's structure and ground state.", "In a crystal of molecules, the gap in r²SCAN+rVV10 was typically 35 to 45% narrower than by G₀W₀ in our tests."], "structure": {"cell": {"a": 9.646, "b": 6.077, "c": 11.425, "beta": 111.85}, "sites": [["C", "2a", 0.0115, 0.0185, 0.1097], ["C", "2a", 0.0515, 0.8428, 0.1991], ["C", "2a", 0.0688, 0.2062, 0.8334], ["C", "2a", 0.1038, 1, 0.781], ["C", "2a", 0.131, 0.4784, 0.9702], ["C", "2a", 0.159, 0.6877, 0.5868], ["C", "2a", 0.252, 0.5209, 0.547], ["C", "2a", 0.2629, 0.8668, 0.6659], ["C", "2a", 0.3792, 0.7539, 0.7801], ["C", "2a", 0.376, 0.4787, 0.4065], ["C", "2a", 0.429, 0.9477, 0.1542], ["C", "2a", 0.4637, 0.5784, 0.7369], ["H", "2a", 0.0284, 0.1732, 0.5639], ["H", "2a", -0.0002, 0.9125, 0.729], ["H", "2a", 0.0785, 0.158, 0.1052], ["H", "2a", 0.11, 0.596, 0.6452], ["H", "2a", 0.1532, 0.8216, 0.2806], ["H", "2a", 0.1689, 0.8935, 0.86], ["H", "2a", 0.2081, 0.5615, 0.0518], ["H", "2a", 0.182, 0.3831, 0.4965], ["H", "2a", 0.252, 0.1773, 0.7275], ["H", "2a", 0.2883, 0.3704, 0.3442], ["H", "2a", 0.3207, 0.9408, 0.6092], ["H", "2a", 0.324, 0.6718, 0.8366], ["H", "2a", 0.3492, 0.0597, 0.0885], ["H", "2a", 0.3672, 0.8321, 0.1902], ["H", "2a", 0.4229, 0.576, 0.35], ["H", "2a", 0.4646, 0.3782, 0.4729], ["H", "2a", 0.4734, 0.1809, 0.8773], ["H", "2a", 0.5012, 0.8764, 0.9455], ["H", "2a", 0.4718, 0.161, 0.3118], ["O", "2a", 0.0479, 0.784, 0.4828], ["O", "2a", 0.1817, 0.2887, 0.9368], ["O", "2a", 0.3151, 0.628, 0.4701], ["O", "2a", 0.363, 0.4233, 0.6541], ["O", "2a", 0.4836, 0.9109, 0.8564], ["O", "2a", 0.4943, 0.3314, 0.9114], ["N", "2a", 0.1813, 0.0479, 0.6949]], "relaxed_in": "r²SCAN+rVV10", "starting_structure": "a measured one from the Crystallography Open Database"}, "values": {"r²SCAN_gap_without_the_coupling_eV": 4.23, "r²SCAN_gap_with_the_coupling_eV": 4.23, "valence_top_at": "near k = (0.46, 0, 0)", "conduction_bottom_at": "Γ", "valence_spin_splitting_meV": 0, "valence_spin_splitting_coefficient_α_eV_Å": "under 0.05", "conduction_spin_splitting_meV": 0, "conduction_spin_splitting_coefficient_α_eV_Å": "under 0.05"}, "ground_state": {"method": "r²SCAN+rVV10", "program": "dft", "energy_above_hull_meV_per_atom": 230, "magnetic_order": "none"}, "notes_on_the_results": {"notes": ["Without the coupling, neither edge is a threefold level that lies clear of the other bands, so no split-off energy is given.", "Spins at the valence edge: the band's two branches lie within 1 meV of each other. Near the zone-boundary point k = (0.5, 0, 0) they have no splitting that is linear in k, or one with a coefficient under 0.05 eV Å.", "Spins at the conduction edge: the band's two branches lie within 1 meV of each other. Near Γ they have no splitting that is linear in k, or one with a coefficient under 0.05 eV Å."]}, "run_times": {"this_property": ["r²SCAN single point, 2 runs (76 atoms): 12 s (16 k-points) and 46 s (72 k-points) on 16 vCPUs.", "r²SCAN single point with band energies, 2 runs (76 atoms, 16 k-points): 32 s (bands at 55 k-points) and 33 s (bands at 10 k-points) on 16 vCPUs.", "r²SCAN+SOC single point with band energies (76 atoms, 16 k-points, with a search for the band edges over many further k-points): 1.9 min on 16 vCPUs (AMD EPYC).", "Together these used 63 vCPU-minutes."]}}